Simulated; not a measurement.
{"formula": "Sr2NiO4", "space_group": "Fd-3m", "property": "Raman spectrum", "method": {"name": "harmonic modes at Γ, from force constants by displacements in r²SCAN+U", "program": "The DFT code, with our own scripts for the modes and their symmetries", "known_error": "In our tests on 8 metals, half of 23 measured Raman lines were met within 2.1%, but three were 13 to 15% off."}, "notes": ["Only a few kinds of bond are examined in naming a mode's motion, so it may also stretch others.", "The lines' areas aren't calculated.", "Scattering by magnons is left out.", "The k-points can move a metal's low modes far: in our tests a denser mesh raised one by half in one metal, and made a large imaginary one real in another.", "The remaining notes are on the crystal's structure and ground state.", "r²SCAN+U can choose the wrong magnetic order, or give one to a crystal that really has none."], "caution": "Some of these results are doubtful; see the notes after them.", "structure": {"origin_choice": 2, "cell": {"a": 9.508}, "sites": [["Sr", "16c", 0, 0, 0], ["Ni", "8b", 0.375, 0.375, 0.375], ["O", "32e", 0.2619, 0.2619, 0.2619]], "relaxed_in": "r²SCAN+U (U = 2.4 eV on Ni)", "starting_structure": "a calculated one from the Open Quantum Materials Database"}, "values": {"lines_allowed_by_symmetry": 5, "strongest_line_cm-1": null, "strongest_line_percent_of_area": null, "strongest_line_efficiency_1e-9_per_cm_per_sr": null, "total_efficiency_1e-9_per_cm_per_sr": null, "lines": [{"frequency_cm-1": 159, "symmetry": "T2g", "kinetic_energy_and_motion": "Ni 70%, O 30%; shifts NiO₄ groups"}, {"frequency_cm-1": 277, "symmetry": "Eg", "kinetic_energy_and_motion": "O 100%; bends NiO₄ groups"}, {"frequency_cm-1": 363, "symmetry": "T2g", "kinetic_energy_and_motion": "O 86%; bends NiO₄ groups"}, {"frequency_cm-1": 486, "symmetry": "T2g", "kinetic_energy_and_motion": "O 85%, Ni 15%; stretches Ni–O antisymmetrically"}, {"frequency_cm-1": 574, "symmetry": "A1g", "kinetic_energy_and_motion": "O 100%; stretches Ni–O symmetrically"}], "optical_modes_by_where_symmetry_allows_them": {"Raman": "A1g + Eg + 3T2g", "infrared": "4T1u", "neither Raman nor infrared": "2A2u + 2Eu + T1g + 2T2u"}}, "ground_state": {"method": "r²SCAN+U", "program": "dft", "energy_above_hull_meV_per_atom": 444, "magnetic_order": "ferromagnetic"}, "notes_on_the_results": {"notes": ["In r²SCAN+U the crystal has no gap, so any laser would be in resonance.", "The lowest frequency is too near zero to tell whether the crystal would distort, since for such a vibration a real one under 49 cm⁻¹ can't be told from an imaginary one.", "An imaginary mode, T2u at 45i cm⁻¹, isn't Raman-active, and so isn't among the lines.", "Its harmonic spectrum, by frozen waves, has a mode of 54i cm⁻¹ at L, so the crystal may distort at 0 K, and all of this is for the undistorted structure. r²SCAN can invent an imaginary mode in a magnetic metal: in our test it gave a stable ferromagnet (hcp Co) a large one, in two programs.", "The remaining notes are on the crystal's structure and ground state.", "Another structure of this formula, one built by analogy with a form of Sr₂FeO₄, in space group I4/mmm, lies 411 meV per atom below the crystal.", "The Ni ions lie on a symmetry axis and, by a rough count from the net moment, may have their d level partly filled. Uniform strains that split it led to no clearly lower state, but no run started from a Jahn–Teller distortion that alternates from ion to ion. So r²SCAN+U could have missed a gap that needs such a distortion, or an order of the orbitals or charges.", "The crystal comes out as a metal with its U, which suits insulators: a U favours moments, and an order of charges or orbitals that would open a gap can be missed."]}, "run_times": {"this_property": ["r²SCAN+U finite-difference Γ-point phonons with their ground state (14 atoms, 432 k-points, spin-polarised): 5.5 min on 16 vCPUs (AMD EPYC)."]}}